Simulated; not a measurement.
{"formula": "Sr2Rh4Sn3Bi", "space_group": "P-4m2", "property": "optical response and colour of a metal", "method": {"name": "r²SCAN", "program": "dft", "known_error": "In our tests on 21 metals, its reflectance near 633 nm missed the measured one by 4 percentage points in the median, but by 19 to 28 in copper, TiN and AuAl₂, and in an earlier test by 38 in VN."}, "notes": ["The spectrum is that of independent particles, without local fields or spin–orbit coupling. The free electrons' damping isn't calculated, but taken as 0.1 eV. The transitions between bands are smeared by 0.1 eV, and their lifetimes, which would smooth peaks and dips, are left out.", "A reflectance is a flat surface's at normal incidence, and the colour is that of its mirror reflection in daylight. They and ε are means over polarisations. The film is free-standing and has that mean ε, and the sunlight is AM1.5G. The sphere is far smaller than the wavelength, and a value for a range is a mean over photon energy.", "The lowest plasmon is taken as the first energy at which ε₁ rises through zero with an ε₂ under 2, or under 5 if that zero is sharp. The strongest peak of energy loss can lie far higher. Over 8 eV ε₁ often grazes zero, so the plasmon can be many eV wide, and another zero could have counted. Its energy hasn't been tested against measurement."], "values": {"unscreened_plasma_energy_of_free_electrons_eV": 3.41, "least_unscreened_plasma_energy_over_polarisations_eV": 2.07, "polarisation_of_plasmon_and_onset": "across c", "lowest_plasmon_eV": 11.65, "interband_onset_eV": null, "reflectance_percent": {"450 nm": 44, "550 nm": 51, "633 nm": 57, "650 nm": 59}, "permittivity_at_633_nm": {"ε1": -5.6, "ε2": 11}, "interband_ε2": {"0.5 eV": 67, "0.75 eV": 52, "1 eV": 38, "1.25 eV": 33, "1.5 eV": 19, "2 eV": 11, "3 eV": 7.4, "5 eV": 7.2}, "plasmonic_quality_−ε1/ε2_at_633_nm": 0.5, "colour_CIELAB": {"L*": 77, "a*": 4, "b*": 7, "C*": 8}, "sunlight_absorbed_by_an_opaque_piece_percent": 39, "daylight_through_a_10_nm_film_percent": 40, "width_of_hyperbolic_range_eV": 0.0, "absorption_of_a_small_sphere_in_water_um2_per_um3": {"400 to 700 nm": 28, "700 to 1350 nm": 5.7}, "mean_interband_ε2_from_800_to_2500_nm": 41}, "structure": {"cell": {"a": 4.605, "c": 10.695}, "sites": [["Sr", "2g", 0, 0.5, 0.2425], ["Rh", "1a", 0, 0, 0], ["Rh", "1b", 0.5, 0.5, 0], ["Rh", "2g", 0, 0.5, 0.6323], ["Sn", "1c", 0.5, 0.5, 0.5], ["Sn", "2g", 0, 0.5, 0.8777], ["Bi", "1d", 0, 0, 0.5]], "relaxed_in": "r²SCAN", "starting_structure": "a calculated one from the Alexandria database"}, "ground_state": {"method": "r²SCAN", "program": "dft", "energy_above_hull_meV_per_atom": 52, "magnetic_order": "none"}, "notes_on_the_results": {"notes": ["The free electrons' plasma energy is 3.41 eV (3.9 across c and 2.1 along c). The plasmon is given for light polarised across c, where the crystal conducts best. That polarisation's ε₁ first rises through zero at 3.56 eV, but with an ε₂ of 5.5 that is too damped to count as a plasmon. The lowest zero that is sharp, or has little loss, is the plasmon at 11.65 eV.", "Up to 8 eV, the mean ε₂ of the transitions between bands has a local peak of 7.5 at 4.9 eV. For light polarised across c, the ε₂ of the transitions between bands is already over 1 at 0.3 eV, the lowest energy that is looked at, so no onset is given. A clear window, in which it stays under 1 just above the plasmon, is looked for only where the plasmon lies under 5 eV.", "At 633 nm, depending on the polarisation, it reflects 55% across c and 63% along c, a contrast of 8 points.", "Between 0.5 and 5 eV, a small sphere of it in water absorbs with its most prominent peak at 3.40 eV, where its cross-section for each volume is 47 μm² per μm³ and ε is −0.80 + 6.0i for the polarisation that absorbs most. By 5 eV that cross-section has risen further, to 57. The sphere's plasmon needs ε₁ near −3.5 and a small ε₂.", "From 4.93 eV to 5.72 eV, ε₁ is negative for one polarisation and positive for another, and that is the widest of several such stretches. But to count as hyperbolic it has to be larger in size than ε₂ in both, and no such range is 0.05 eV wide. Within that stretch it comes nearest at 5.10 eV, where ε is 0.68 + 7.0i across c and −0.67 + 6.8i along c."]}, "run_times": {"this_property": ["r²SCAN single point with independent-particle optics (10 atoms, 256 k-points, 128-point k-mesh for the optics, 170 bands, k·p interpolation between the k-points): 2.1 min on 4 vCPUs (AMD EPYC)."]}}